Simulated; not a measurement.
{"fragment": "CHN(CH)CH2CH2N", "formula": "C4H6N2", "face": "CoSi₂(110)", "about": "Part of a network of reactions for the thermal atomic layer deposition of CoSi2 on itself. The slab was cut from the crystal at rev-vdW-DF2's lattice (a = 5.349 Å), and is 7.6 Å thick, with its lowest 60% of atoms held and Co and Si outermost. In rev-vdW-DF2 its surface energy is 16% above that of the lowest face that was tried, (111), at chemical potentials midway between those of the film's equilibria with its two neighbouring solids. In rev-vdW-DF2's tests of this slab with Cl, CO and an adatom, a finer k-mesh than the energies' moved an energy of adsorption by up to 0.03 eV (1.8%), a wider cell (where the site was the same) by 0.02 eV (1.3%), and more held layers by 0.03 eV (1.8%), where the percentages are of those energies' mean size.", "method": "Plane-wave PAW DFT. rev-vdW-DF2 made the structures and vibrations, from starts that learned potentials proposed, and r²SCAN+rVV10, optB88-vdW and RPBE are single points on those structures. optB88-vdW is close kin to rev-vdW-DF2, so their agreement shows little, and RPBE has no dispersion, so it binds large fragments too weakly. A star marks what is adsorbed. Each fragment is alone in its cell on a clean face, where a film that grows is crowded and rough. Energies are electronic, with no zero-point energy unless they say so. The slab is Co30Si60, with its lowest 54 atoms held, in a cell of 1.21 nm² by 25 Å, with a dipole correction. Its k-mesh is 2×2 shifted for structures and 3×3 shifted for energies, which are extrapolated from a Gaussian smearing of 0.2 eV. Each energy had a search for lower electronic states. rev-vdW-DF2's also tested for a magnet, and the other methods have spin only where it found one. Free molecules and solids were relaxed in rev-vdW-DF2 too, in cells and meshes of their own, and each method has one cutoff for them and the slab. Atoms count as bonded within 1.22 times the sum of their covalent radii plus 0.1 Å, and hollows of different stacking aren't told apart. Wavenumbers are with the slab held still, so by the reduced mass the stretch of a bond to one of its atoms is too low, by up to about half where that atom is much the lighter.", "search": "The learned potential PET-MAD relaxed 112 starts, which were made by docking it at random sites. It then tried 96 changes to the lowest. Another learned potential relaxed 144 more starts. DFT relaxed 3 of the proposed structures.", "known_errors": ["Against 9 binding energies of H, O and small molecules on Ru, Rh and Ir, derived from measurements, the mean absolute error was 0.33 eV (29% of the mean size) in rev-vdW-DF2, 0.49 (43%) in r²SCAN+rVV10, 0.33 (29%) in optB88-vdW and 0.29 (25%) in RPBE. In rev-vdW-DF2, all of them were too strong. RPBE's error is mostly that of NH₃ and two alkanes, which it binds too weakly or not at all. In rev-vdW-DF2, 7 differences between them of over 0.2 eV (0.61 on average) were 25% off, and 100% had the right sign. So rev-vdW-DF2 missed our pass mark (0.2 eV and 25%, with differences under 50% off and 85% right in sign). Trends between faces are barely tested. No measured case had a halogen, a precursor or a large ligand, or was on Mo or a compound.", "A random 75 early fragments were searched again, about three times as hard and from another seed. In rev-vdW-DF2 that found a state over 0.1 eV lower (3% of a mean formation energy) in 6 of them, by at most 0.8 eV. The larger ones among them had had about 50 to 65 starts on PET-MAD, where later ones have 112."], "first_starts_that_became_something_else_on_PET-MAD": {"CHN(CH)CH2CN* + 2 H*": 8, "cyclo[CH2CH2N(CH)CHN]*": 8, "cyclo[CH2CH2N(CH)CNH]*": 7, "CHN(CH)CH2CHN* + H*": 6, "others": 2}, "formation_energy_eV": {"reaction": "4 CH4(g) + 2 NH3(g) → CHN(CH)CH2CH2N* + 8 H2(g)", "rev-vdW-DF2": 3.92, "r²SCAN+rVV10": 4.44, "optB88-vdW": 3.78, "RPBE": 6.05, "range": "2.27 eV, 50% of their mean size (0.66 eV without RPBE)", "signs": "agree"}, "in_rev-vdW-DF2": {"bonded": "C to 1 Co and 1 Si (×2); N to 2 Si", "bonds_to_the_slab_Å": {"C1–Si(s)": [1.86], "C1–Co(s)": [2.17], "C4–Si(s)": [1.86], "C4–Co(s)": [2.18], "N12–Si(s)": [1.75, 1.76]}, "own_bonds_Å": {"C1–N3": 1.39, "N3–C4": 1.39, "N3–C6": 1.46, "C6–C9": 1.57, "C9–N12": 1.44}, "bader_charge_e": -2.85, "bader_charges_e": {"C1": -0.41, "N3": -1.08, "C4": -0.4, "C6": 0.33, "C9": 0.38, "N12": -1.82}, "work_function_eV": {"clean": 5.09, "with_it": 4.24}, "d_band_centre_of_the_bonded_atoms_when_clean_eV": -1.17, "largest_move_of_a_slab_atom_Å": 0.36, "wavenumbers_cm-1": "109 152 180 277 295 312 356 388 516 576 593 643 674 681 720 812 865 953 1060 1099 1121 1159 1208 1244 1283 1316 1336 1354 1434 1445 2922 2953 2958 2959 2970 3011", "poses_and_their_eV_above_it_on_the_structures_mesh": [["C to 1 Co and 1 Si (×2); N to 2 Si", 0.0], ["C to 2 Si; C to 1 Co; N to 2 Si", 0.23]], "structure_Å": "C1 0.00 0.00 1.40; H2 0.75 0.21 2.18; N3 -1.05 -0.75 1.91; C4 -2.35 -0.73 1.41; H5 -3.07 -0.99 2.20; C6 -0.76 -1.65 3.03; H7 0.08 -1.21 3.60; H8 -1.64 -1.68 3.69; C9 -0.39 -3.10 2.55; H10 0.57 -3.39 3.01; H11 -1.16 -3.80 2.91; N12 -0.29 -3.20 1.12; Co(s) 1.66 -0.42 0.06; Si(s) -0.21 1.18 -0.03; Co(s) -3.36 -2.07 0.02; Si(s) -2.90 0.33 -0.01; Si(s) -1.56 -3.51 -0.06; Si(s) 0.95 -2.61 0.02"}, "run_times": ["a search for a fragment's poses with the learned potential PET-MAD (102 atoms): 968 s on 16 vCPUs (Intel Xeon).", "relaxations with a learned potential, and not DFT (102 atoms): 31 s on one shared H100.", "rev-vdW-DF2 relaxation of a slab, 4 runs (90 to 102 atoms): 25 to 275 s each on 16 vCPUs (AMD EPYC, Intel Xeon).", "rev-vdW-DF2 single point on a slab, with a search for lower electronic states, 3 runs (90 to 102 atoms): 59 to 470 s each on 16 vCPUs (AMD EPYC, Intel Xeon).", "r²SCAN+rVV10 single point on a slab, with a search for lower electronic states, 2 runs (90 to 102 atoms): 132 to 178 s each on 16 vCPUs (AMD EPYC).", "optB88-vdW single point on a slab, with a search for lower electronic states, 2 runs (90 to 102 atoms): 54 to 154 s each on 16 vCPUs (AMD EPYC, Intel Xeon).", "RPBE single point on a slab, with a search for lower electronic states, 2 runs (90 to 102 atoms): 38 to 92 s each on 16 vCPUs (AMD EPYC, Intel Xeon).", "rev-vdW-DF2 force constants of an adsorbate by finite differences in the DFT code, 2 runs (102 atoms): 1,551 to 1,729 s each on 16 vCPUs (Intel Xeon)."]}